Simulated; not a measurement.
{"formula": "Nd2ReC2", "space_group": "Pnma", "property": "orbital make-up of the electronic states", "method": {"name": "r²SCAN, with Löwdin's projections of the states", "program": "our DFT code", "known_error": "In our tests on 61 crystals, our DFT code and VASP agreed within 0.05 eV on a centre and 1 point on a share nine times in ten, but another choice of orbitals often changes a share by 10 to 60% of itself, and typically moves a centre by 0.1 eV, or by 0.3 for an early metal's d and 0.7 for a metal's p."}, "notes": ["Our DFT code projects the states on free atoms' orbitals, made orthogonal by Löwdin's method, and our own script averages over energy, so counts and shares are approximate.", "A shell's centre is the mean energy of the middle 80% of its filled states, over all its element's atoms, and its marks are the means around their 10% and 90% points. Its count includes its share of the bonds, so a formally empty shell has one too.", "Energies are from the Fermi level, and states are counted down to −12 eV, or −17 for Nd 5d and C 2p. A shell may have gaps between its marks, so its centre is a mean and needn't be a level. Weight in a distant band can pull a mark far out, and the centre too.", "Densities of states are of both spins, and are converged to about 5%, except beside narrow peaks and in dips. Those at the Fermi level are averaged over about 0.1 eV, so beside a steep edge they take in its tail.", "The rest of the states lies in shells that aren't named, such as most elements' outer s, or in no orbital, as between the atoms. Most metals' empty p shells aren't projected on, so their neighbours' counts and shares take in part of that weight.", "The d shell of Nd is wide enough to take in part of the neighbours' states, so its weight in the filled states and at the Fermi level can be too high.", "These states are calculated without spin–orbit coupling, which would split Re 5d.", "The remaining notes are on the crystal's structure and ground state.", "Nd is calculated as trivalent, with its 4f electrons held in the core, so their moment and levels are left out. Its PAW file is pslibrary's, regenerated with an added f projector that was set by agreement with VASP.", "The ground state's values with spin–orbit coupling are our DFT code's without it, plus the changes that VASP finds in r²SCAN, since our DFT code can't add it with our PAW files that hold 4f electrons in the core."], "values": {"filled_shells": {"Nd 5d": {"electrons_per_atom": 2.1, "centre_eV": -2.5, "lower_mark_eV": null, "upper_mark_eV": -0.5}, "Re 5d": {"electrons_per_atom": 5.7, "centre_eV": -3.21, "lower_mark_eV": null, "upper_mark_eV": -1.0}, "C 2p": {"electrons_per_atom": 3.2, "centre_eV": -3.28, "lower_mark_eV": -5.1, "upper_mark_eV": -1.6}}, "states_at_the_fermi_level_per_eV_per_atom": 0.38, "mean_states_per_eV_per_atom_in_ranges_from_the_fermi_level": {"−1.5 to 0 eV": 0.4, "−0.3 to 0 eV": 0.34, "0 to 0.3 eV": 0.32, "0 to 1.5 eV": 0.47}, "shares_at_the_fermi_level_percent": {"Nd 5d": 49, "Re 5d": 25, "C 2p": 13, "the rest": 12}, "states_at_the_fermi_level_per_eV_per_atom_of_its_element": {"Nd 5d": 0.47, "Re 5d": 0.48, "C 2p": 0.13}}, "structure": {"cell": {"a": 6.696, "b": 5.358, "c": 10.222}, "sites": [["Nd", "4c", 0.0268, 0.25, 0.2129], ["Nd", "4c", 0.1883, 0.25, 0.5508], ["Re", "4c", 0.2304, 0.25, 0.8568], ["C", "4c", 0.3106, 0.25, 0.035], ["C", "4c", 0.466, 0.25, 0.7418]], "relaxed_in": "r²SCAN", "starting_structure": "a calculated one from the Materials Project"}, "ground_state": {"method": "r²SCAN", "program": "our DFT code", "energy_above_hull_meV_per_atom": 0, "magnetic_order_without_4f_moments": "none"}, "notes_on_the_results": {"notes": ["Part of Nd 5d lies far down, among the s bands, which pull its lower mark down to −7.8 eV, so that isn't given as a value.", "Part of Re 5d lies far down, among the s bands, which pull its lower mark down to −7.2 eV, so that isn't given as a value.", "Within 1.5 eV of the Fermi level the density of states, per eV and atom and averaged over about 0.1 eV, is highest (0.78) at +1.25 eV. Within 1.5 eV of the Fermi level it is lowest (0.27) at +0.25 eV."]}, "run_times": {"this_property": ["Our DFT code, r²SCAN single point with density of states (20 atoms, 168 k-points, 840-point k-mesh for the density of states): 67 s on 16 vCPUs (AMD EPYC)."]}}